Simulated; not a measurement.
{"formula": "Ti4AlBi2", "space_group": "I4/mcm", "property": "electric field gradients and quadrupole couplings", "method": {"name": "r²SCAN", "program": "dft", "known_error": "In our tests on 74 crystals, none a known magnet or with a U, 83 quadrupole couplings lay typically 10% from the measured ones, but small ones can be far off, and in four salts with nearly degenerate d orbitals Fe's Mössbauer splittings were mostly 1.6 to 3 times too large."}, "notes": ["The gradients are for atoms at rest. Vzz is the tensor's principal value of largest size. A coupling is the size of eQVzz/h, for the isotope's tabulated quadrupole moment Q (Stone, IAEA, INDC(NDS)-0833, 2021, and for Bi arXiv:2503.19488). The gradients are calculated with harder PAW data than usual, which can change the gradients at elements other than Bi by about a tenth.", "Spin–orbit coupling is left out, which can move the gradients at and beside Bi. In our tests it moved some heavy elements' by next to nothing, and Bi's in Bi₂Se₃ by over half.", "The gradients are those of the magnetic state, whose order, uneven filling of the orbitals or slight distortion can give a site a gradient or an asymmetry that the structure's symmetry forbids. Where it makes a site's atoms differ, the largest is given. An NQR line leaves out the hyperfine field of that order, which would split it.", "The remaining notes are on the crystal's structure and ground state.", "r²SCAN can give a metal moments that are too large, or that the real one lacks, and can choose the wrong order."], "caution": "Some of these results are doubtful; see the notes after them.", "structure": {"cell": {"a": 10.641, "c": 5.044}, "sites": [["Ti", "16k", 0.0867, 0.2072, 0], ["Al", "4a", 0, 0, 0.25], ["Bi", "8h", 0.141, 0.641, 0]], "relaxed_in": "r²SCAN", "starting_structure": "a calculated one, made by putting other elements into a structure from the Materials Project or the Crystallography Open Database and relaxing it with the learned potential PET-OMat"}, "values": {"sites": {"Ti": {"Vzz_1e21_V_per_m2": 1.64, "asymmetry": 0.09, "isotope": "49Ti", "quadrupole_coupling_size_MHz": 9.78, "highest_NQR_line_MHz": 2.09}, "Al": {"Vzz_1e21_V_per_m2": 0.8, "asymmetry": 0.0, "isotope": "27Al", "quadrupole_coupling_size_MHz": 2.82, "highest_NQR_line_MHz": 0.846}, "Bi": {"Vzz_1e21_V_per_m2": -9.46, "asymmetry": 0.93, "Vzz_axis": "at right angles to c (towards a neighbouring Ti)", "isotope": "209Bi", "quadrupole_coupling_size_MHz": 96.5, "highest_NQR_line_MHz": 14.9}}}, "ground_state": {"method": "r²SCAN", "program": "dft", "energy_above_hull_meV_per_atom": 0, "magnetic_order": "ferromagnetic"}, "notes_on_the_results": {"notes": ["By Löwdin's projections, Bi's p orbital along the axis of Vzz holds 1.28 electrons, and the two across it 1.27 each on average. These counts move charge from anions to cations, so they compare only between sites with like neighbours, and to about 0.03 electron. In our tests an imbalance of under 0.2 electron followed the gradient poorly.", "At Ti and Al, a coarser mesh of k-points may change the gradient by up to a quarter, or by 0.04 × 10²¹ V/m² where it is small.", "Where the asymmetry is near 1, Vzz's sign and axis say little."]}, "run_times": {"this_property": ["r²SCAN single point with electric field gradients, 2 runs (14 atoms, spin-polarised, 800 eV cutoff): 87 s (320 k-points) and 1.9 min (648 k-points) on 16 vCPUs (AMD EPYC).", "r²SCAN single point (14 atoms, 320 k-points, spin-polarised): 38 s on 16 vCPUs (AMD EPYC).", "Together these used 64 vCPU-minutes."]}}